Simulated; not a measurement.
{"reaction": "[GeF₃(OH)(H₂O)₂] + HF ⇌ [GeF₄(H₂O)₂] + H₂O", "what": "Exchange of hydroxide, oxide or water for HF, to give Ge(IV) with 4 × fluoride, at a net charge of 0", "ligand": {"name": "fluoride", "as_a_neutral_molecule": "HF", "SMILES_without_its_movable_protons,_and_with_its_donors_numbered": "[F-:1]"}, "about": "An equilibrium in water at 25 °C and infinite dilution, of the sort that decides what wet etches, cleans and polishes dissolve and keep in solution. A complex here has one central atom, and is given in its lowest form found, with whatever number of bound waters that has. Ions and ligands are crossed to fill series, so many of these species would really precipitate, polymerise or react further, or form too slowly to be seen, and none of that is considered.", "series": ["Exchange of hydroxide, oxide or water for HF, to give M(IV) with 4 × fluoride, at a net charge of 0", "Exchange of hydroxide, oxide or water for L, with a charge of 0, to give Ge(IV) with 4 × L, at a net charge of 0", "Exchange of hydroxide, oxide or water for HF, to give Ge(IV) with n × fluoride, at a net charge of 0", "Exchange of hydroxide, oxide or water for HF, to give Ge(IV) with 4 × fluoride, at a net charge of q"], "method": {"solvent": "There are two models of the water, both inside a continuum. The fuller one gives each solute 12 explicit outer waters, beyond any that are bound to its centre. The other has no outer waters. The continuum has no hydrogen bonds, and hydrates small or highly charged ions too weakly, so without outer waters a reaction that neutralises charge is often too favourable by many powers of ten.", "structures": "The learned potential OrbMol-v2, with a cheap continuum and corrections from DFT, searched the number of bound waters, the donors, the protons' places, the shape and the conformation. The lowest forms were then relaxed in B3LYP-D4 by PySCF, in C-PCM water with SMD's radii, with def2-SVP on H to F, def2-TZVP on heavier atoms (less the main groups' f functions), and diffuse functions on N, chalcogens and halogens. They were ranked by their free energy in ωB97M-V, the main method, less 8 kJ/mol for each bound water, which is our estimate of its gain from outer waters. The lowest was given outer waters, as were any close second and any likely form with one or two more bound waters, which may last only among outer ones. The lowest of those was then taken, by that method and the potential's vibrations, or by DFT's own where those were in doubt. It's used in every method. The model with no outer waters uses the form from which that cluster was begun, which needn't be its own lowest. Except under its clusters, a species is described below as it is with no outer waters.", "outer_waters": "The learned potential searched about 250 arrangements of the outer waters on that form, and B3LYP-D4 relaxed the whole of the likeliest cluster in which the solute keeps its protons and ligands. Its vibrations are from one-sided differences of DFT's forces, less the potential's estimate of their anharmonic error. A solute X has the chemical potential of X(H₂O)₁₂, less that of (H₂O)₁₂ at a twelfth of the liquid's concentration. One minimum so stands for the liquid's many arrangements. Bound waters may come off as it relaxes, which leaves more than 12 outer ones, and those further ones are subtracted at water's own chemical potential. The solute's conformation isn't searched again among the waters, so it may keep an inner hydrogen bond that they would really open. A free ligand, or an ion with only water's ligands, usually has the mean of two or three independent searches. Any CCSD(T) value with outer waters is ωB97M-V's, plus what CCSD(T) changes in the reaction without them, in which each proton is for this counted as H₃O⁺ less H₂O. There is none if a species has another form among the waters.", "free_energies": "All methods share the terms for nuclear motion: a rigid rotor with B3LYP-D4's unscaled harmonic vibrations, from differences of its forces, with Grimme's free-rotor entropy for modes under about 100 cm⁻¹. Small imaginary wavenumbers, which waters' nearly free turns often give, count as real. The terms include the spin's multiplicity and the symmetry number, which for a complex and its clusters is that of its donors on the nearest ideal polyhedron, halved if it's chiral and its ligand isn't. A linear complex has the whole molecule's, if that is larger. Other forms, conformers and orbital degeneracy aren't counted. Solutes are at 1 mol/L, and water is the pure liquid.", "energies": "Final energies are single points by PySCF, in the def2-TZVPD basis with density fitting, in SMD's continuum of water at 25 °C, with SMD18's radii for Br and I and at least 2 Å for each metal. Elements past Kr have def2's scalar-relativistic core potentials, and there is no other relativity, no spin–orbit coupling and no counterpoise correction. The second continuum is C-PCM, with 1.2 times the van der Waals radii (1.32 Å for H, and at least 2.4 Å for metals) and no surface tensions. The values in a vacuum are on the same structures. There most ions with two or more negative charges don't bind their last electrons, which only the basis holds in. CCSD(T) is a composite estimate of its basis limit in a vacuum, with ωB97M-V's solvation energy added: Hartree–Fock in quadruple zeta, MP2's correlation extrapolated from triple and quadruple zeta (both by PySCF), and Psi4's DLPNO-CCSD(T) less its local MP2 in triple zeta, with its normal cut-offs, but for a tight one on pairs and looser ones on triples. The bases are jun-cc-pV(n+d)Z for H, B to F and Al to Cl, cc-pwCVnZ for the d block, and aug-cc-pwCVnZ less its highest diffuse shell for the heavier p block, with core potentials from Cu on. The d block's outer cores and the heavier p block's d shells are correlated, and other cores are frozen. On 14 small reactions of ours, the local approximation was 0.014 eV (0.6% of their mean size) from canonical CCSD(T) on average, and at most 0.04 eV (3%), and bound every complex a little too weakly.", "water": "With outer waters, a water molecule's chemical potential is the step from (H₂O)₁₂ to (H₂O)₁₃, by the means of about 16 searches of each. Without them, it's that of one molecule in the continuum, at 55.34 mol/L.", "properties": "Charges, spins and Wiberg's bond orders are of ωB97M-V's orbitals in SMD, in intrinsic atomic orbitals that are built on the free atoms' Hartree–Fock orbitals. The frontier levels are that calculation's too, where the lowest empty one is often a diffuse state, and the dipole is about the centre of mass.", "tests": "Of 464 species that were searched again with twice the starts, 13 came out over 14 kJ/mol lower with outer waters, which is 2.5 powers of ten in a constant, and 13 as much higher. The largest fall was 25 kJ/mol. Of 925 searches of outer waters on ions that had several, 1 ended over 25 kJ/mol above their middle one, or the lower of two. Such a stray is left out, but wouldn't be noticed in a complex with a ligand, which nearly always has only one. In 189 reactions with no outer waters, ωB97M-V/def2-QZVPPD was 2.9 kJ/mol from the main method on average (4.2% of their free energies' mean size). In 189 reactions with no outer waters, ωB97M-V by Psi4 was 0.9 kJ/mol from the main method on average (1.3% of their free energies' mean size).", "runs": "The runs below include those on rival forms, whose warnings needn't apply to the forms that are used."}, "results": [{"model": "with 12 outer waters", "equation": "[GeF₃(OH)(H₂O)₂] + HF ⇌ [GeF₄(H₂O)₂] + H₂O", "known_error": "We found too few measured constants of this sort to check it. As a rough guide, this is the check of our binding constants. Against 553 binding constants that were measured, or follow from measured constants, ωB97M-V's values with 12 outer waters were 2.5 powers of ten off on average (50% of their mean size), with a mean error of +1.8.", "scatter": "Independent searches of one solute's outer waters scatter by about 6 kJ/mol, which here is a standard deviation of about 1.5 in the value.", "log₁₀ K of exchange": {"ωB97M-V": 6.1, "PBE0-D3(BJ)": 3.7, "r²SCAN-D4": 5.0, "CCSD(T)": 5.5}, "agreement": "The 4 methods agree in sign, and span 2.4, or 39% of ωB97M-V's value. They share the structures and the model of the water, whose errors aren't in that spread."}, {"model": "with no outer waters", "equation": "[GeF₃(OH)(H₂O)₂] + HF ⇌ [GeF₄(H₂O)₂] + H₂O", "known_error": "We found too few measured constants of this sort to check it. As a rough guide, this is the check of our binding constants. Against 553 binding constants that were measured, or follow from measured constants, ωB97M-V's values with no outer waters were 9.3 powers of ten off on average (185% of their mean size), with a mean error of +9.3.", "log₁₀ K of exchange": {"ωB97M-V": 6.3, "PBE0-D3(BJ)": 6.2, "r²SCAN-D4": 6.9, "LC-ωPBE-D3(BJ)": 6.5, "CCSD(T)": 5.7}, "agreement": "The 5 methods agree in sign, and span 1.2, or 19% of ωB97M-V's value. They share the structures and the model of the water, whose errors aren't in that spread.", "in_another_continuum": {"ωB97M-V in C-PCM": 5.8}}], "free_energy's_parts_kJ_per_mol": {"ωB97M-V energy in a vacuum": -38.7, "ωB97M-V SMD solvation": -9.1, "B3LYP-D4 nuclear motion, with spin and symmetry": 11.8, "total with no outer waters": -36.0, "ωB97M-V change to the model with outer waters": 1.1, "total with 12 outer waters": -34.9}, "species": [{"species": "[GeF₃(OH)(H₂O)₂]", "spin": "singlet", "coordination_number": 6, "shape": "octahedral", "opposite_each_other": ["F and F", "F and H₂O", "H₂O and OH"], "bonds_to_the_centre": [{"donor": "F", "B3LYP-D4_lengths_Å": [1.79, 1.804, 1.805], "ωB97M-V_bond_orders": [0.57, 0.54, 0.54]}, {"donor": "OH", "B3LYP-D4_lengths_Å": [1.801], "ωB97M-V_bond_orders": [0.72]}, {"donor": "H₂O", "B3LYP-D4_lengths_Å": [2.063, 2.072], "ωB97M-V_bond_orders": [0.35, 0.35]}], "ωB97M-V_charges_e": {"Ge": 1.84, "F, on average": -0.61, "OH": -0.49, "H₂O, on average": 0.24}, "most_positive_proton": {"on": "O", "ωB97M-V_charge_e": 0.453, "B3LYP-D4_bond_length_Å": 0.975}, "ωB97M-V_levels_eV": {"highest filled": -11.411, "lowest empty": 0.455}, "ωB97M-V_dipole_D": 14.23, "ωB97M-V_SMD_solvation_energy_kJ_per_mol": -176.3, "CCSD_T1_diagnostic": 0.0128, "B3LYP-D4_zero_point_energy_kJ_per_mol": 185.3, "symmetry_number": 1, "searched": {"relaxations by the learned potential": 352, "constitutions ranked by DFT": 9, "forms that DFT began to relax": 15}, "other_forms": [{"form": "[GeF₃(OH)(H₂O)]", "spin": "singlet", "shape": "trigonal bipyramidal", "donors": {"F": 3, "H₂O": 1, "OH": 1}, "free_energy_above_it_with_no_outer_waters_kJ_per_mol": {"ωB97M-V": 3.8, "PBE0-D3(BJ)": -1.1, "r²SCAN-D4": 7.0, "LC-ωPBE-D3(BJ)": -0.8}}], "its_clusters_with_outer_waters": [{"hydrogen_bonds_given_to_the_outer_waters": 4, "hydrogen_bonds_taken_from_them": 3, "ωB97M-V_charge_on_them_e": 0.3, "B3LYP-D4_bonds_to_the_centre_Å": {"F": [1.811, 1.832, 1.835], "OH": [1.836], "H₂O": [1.962, 1.963]}, "ωB97M-V_chemical_potential_less_that_with_no_outer_waters_kJ_per_mol": -31.1}]}, {"species": "HF", "spin": "singlet", "most_positive_proton": {"on": "F", "ωB97M-V_charge_e": 0.511, "B3LYP-D4_bond_length_Å": 0.936}, "ωB97M-V_most_negative_donor's_charge_e": -0.51, "ωB97M-V_levels_eV": {"highest filled": -14.327, "lowest empty": 2.126}, "ωB97M-V_dipole_D": 2.17, "ωB97M-V_SMD_solvation_energy_kJ_per_mol": -17.9, "CCSD_T1_diagnostic": 0.01, "B3LYP-D4_zero_point_energy_kJ_per_mol": 23.4, "symmetry_number": 1, "searched": {"relaxations by the learned potential": 88, "constitutions ranked by DFT": 1, "forms that DFT began to relax": 1}, "its_clusters_with_outer_waters": [{"hydrogen_bonds_given_to_the_outer_waters": 1, "hydrogen_bonds_taken_from_them": 2, "ωB97M-V_charge_on_them_e": 0.17, "ωB97M-V_chemical_potential_less_that_with_no_outer_waters_kJ_per_mol": -12.1}, {"hydrogen_bonds_given_to_the_outer_waters": 1, "hydrogen_bonds_taken_from_them": 1, "ωB97M-V_charge_on_them_e": 0.16, "ωB97M-V_chemical_potential_less_that_with_no_outer_waters_kJ_per_mol": -9.1}, {"hydrogen_bonds_given_to_the_outer_waters": 1, "hydrogen_bonds_taken_from_them": 2, "ωB97M-V_charge_on_them_e": 0.17, "ωB97M-V_chemical_potential_less_that_with_no_outer_waters_kJ_per_mol": -8.6}]}, {"species": "[GeF₄(H₂O)₂]", "spin": "singlet", "coordination_number": 6, "shape": "octahedral", "opposite_each_other": ["F and F", "F and H₂O", "F and H₂O"], "bonds_to_the_centre": [{"donor": "F", "B3LYP-D4_lengths_Å": [1.784, 1.784, 1.789, 1.789], "ωB97M-V_bond_orders": [0.58, 0.58, 0.56, 0.56]}, {"donor": "H₂O", "B3LYP-D4_lengths_Å": [2.028, 2.029], "ωB97M-V_bond_orders": [0.38, 0.38]}], "ωB97M-V_charges_e": {"Ge": 1.9, "F, on average": -0.6, "H₂O, on average": 0.26}, "most_positive_proton": {"on": "O", "ωB97M-V_charge_e": 0.457, "B3LYP-D4_bond_length_Å": 0.975}, "ωB97M-V_levels_eV": {"highest filled": -12.89, "lowest empty": 0.447}, "ωB97M-V_dipole_D": 14.25, "ωB97M-V_SMD_solvation_energy_kJ_per_mol": -172.5, "CCSD_T1_diagnostic": 0.0127, "B3LYP-D4_zero_point_energy_kJ_per_mol": 155.9, "symmetry_number": 2, "searched": {"relaxations by the learned potential": 352, "constitutions ranked by DFT": 10, "forms that DFT began to relax": 6}, "B3LYP-D4_harmonic_wavenumbers_cm⁻¹": "97 110 158 169 177 225 252 263 268 279 288 344 375 506 532 573 601 620 639 731 772 1568 1574 3696 3702 3770 3771", "B3LYP-D4_atoms_Å": "Ge 0.000 0.000 0.000; F -0.919 1.084 1.079; F -0.077 -1.414 1.085; F -1.424 -0.487 -0.967; F 1.605 0.541 0.579; O 0.156 1.536 -1.317; O 1.055 -1.128 -1.315; H -0.271 1.398 -2.182; H 1.965 -0.826 -1.494; H 0.628 -1.278 -2.179; H 1.063 1.849 -1.492", "its_clusters_with_outer_waters": [{"hydrogen_bonds_given_to_the_outer_waters": 4, "hydrogen_bonds_taken_from_them": 3, "ωB97M-V_charge_on_them_e": 0.37, "B3LYP-D4_bonds_to_the_centre_Å": {"F": [1.795, 1.798, 1.823, 1.837], "H₂O": [1.932, 1.942]}, "ωB97M-V_chemical_potential_less_that_with_no_outer_waters_kJ_per_mol": -49.0}], "the_first_cluster's_B3LYP-D4_atoms_Å": "Ge 0.000 0.000 0.000; F -0.144 1.063 1.492; F 0.233 -1.484 1.033; F -1.775 -0.265 0.026; F 1.770 0.303 -0.094; O -0.320 1.561 -1.092; O 0.119 -1.108 -1.590; H -1.216 1.588 -1.588; H 0.860 -0.827 -2.226; H -0.752 -1.120 -2.132; H 0.412 1.854 -1.720; O -2.843 2.219 1.311; H -3.378 1.656 0.708; H -2.016 1.722 1.443; O 0.685 3.732 1.150; H -0.140 4.057 0.717; H 0.487 2.792 1.330; O -1.787 4.417 0.046; H -1.835 4.267 -0.910; H -2.238 3.632 0.447; O -2.937 4.199 -3.253; H -3.452 4.746 -2.639; H -2.105 4.685 -3.373; O -2.081 -3.105 0.839; H -1.274 -2.556 0.909; H -1.764 -3.984 0.580; O -2.558 1.635 -2.351; H -2.724 2.550 -2.684; H -3.287 1.421 -1.719; O -3.824 -1.953 -0.973; H -4.522 -2.604 -1.141; H -3.213 -2.372 -0.315; O 2.018 -0.308 -3.187; H 1.981 0.672 -3.072; H 1.815 -0.466 -4.121; O 2.730 3.807 -0.651; H 3.496 3.393 -0.227; H 2.005 3.776 0.030; O -2.083 -1.080 -2.939; H -2.751 -1.444 -2.308; H -2.276 -0.118 -2.959; O 1.649 2.363 -2.618; H 1.400 2.967 -3.334; H 2.139 2.914 -1.942; O -4.395 0.736 -0.526; H -5.349 0.872 -0.625; H -4.245 -0.235 -0.620"}], "run_times": ["a search by a learned potential (OrbMol-v2, with a cheap continuum), with single points by B3LYP-D4 in C-PCM water in PySCF, 4 runs (2 to 12 atoms): 18 to 96 s each on 8 vCPUs (AMD EPYC).", "relaxation of the likeliest forms by B3LYP-D4 in C-PCM water, in PySCF, 3 runs (11 to 12 atoms): 184 to 307 s each on 8 vCPUs (AMD EPYC, Intel Xeon).", "a search by a learned potential (OrbMol-v2, with a cheap continuum), with single points and forces by B3LYP-D4 in C-PCM water in PySCF, 2 runs (11 to 12 atoms): 107 to 132 s each on 8 vCPUs (AMD EPYC).", "relaxation of the likeliest forms by B3LYP-D4 in C-PCM water, in PySCF, 2 runs (2 to 3 atoms): 16 to 17 s each on 4 vCPUs (AMD EPYC).", "vibrations by B3LYP-D4 in C-PCM water, in PySCF, 5 runs (2 to 12 atoms): 5 to 311 s each on 4 vCPUs (AMD EPYC, Intel Xeon).", "def2-TZVPD single points in PySCF, in four functionals in SMD water, and in ωB97M-V also in C-PCM and a vacuum, 10 runs (2 to 12 atoms): 9 to 262 s each on 4 vCPUs (AMD EPYC, Intel Xeon).", "a search of outer waters by a learned potential (OrbMol-v2, with a cheap continuum), 5 runs (38 to 48 atoms): 374 to 1,084 s each on 32 vCPUs (AMD EPYC, Intel Xeon).", "relaxation with outer waters by B3LYP-D4 in C-PCM water, in PySCF, 5 runs (38 to 48 atoms): 313 to 561 s each on 16 vCPUs (AMD EPYC, Intel Xeon).", "vibrations with outer waters by B3LYP-D4 in C-PCM water, in PySCF, 7 runs (38 to 48 atoms): 856 to 1,492 s each on 32 vCPUs (AMD EPYC, Intel Xeon).", "def2-TZVPD single points in PySCF, in three functionals in SMD water, 2 runs (47 to 48 atoms): 762 to 822 s each on 16 vCPUs (AMD EPYC, Intel Xeon).", "def2-TZVPD single points in PySCF, in three functionals in SMD water, 3 runs (38 atoms): 551 to 857 s each on 8 vCPUs (AMD EPYC, Intel Xeon)."]}